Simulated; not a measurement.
{"formula": "Fe5Si3", "space_group": "Im-3m", "property": "magnetic ground state among collinear orders", "method": {"name": "r²SCAN", "program": "dft", "known_error": "On metals of V to Ni other than oxides and halides in our tests, it told rightly whether a magnet has a net moment or is an antiferromagnet in 82 of 96, made strong magnets' net moments 14% too large on average, and gave moments to 13 of 22 that have no magnetic order. Its competing phases and elements may have used one too. Put on one zero, their energies agreed within 0.13 meV per atom in nine of ten, but about one magnetic run in fifty ended in another state."}, "notes": ["The moments are spins alone, and a site's is that within a sphere whose radius is about 0.4 of its atom's shortest bond.", "A label such as Fe1 counts that element's sites, in the structure's order.", "The polarisation is averaged over about 0.1 eV.", "r²SCAN puts the magnetic metals Cr, Fe and Co too low in energy beside many of their compounds, so one that has been made can seem unstable, most of all where that element is among its competing phases.", "r²SCAN can give a metal moments that are too large, or that the real one lacks, and can choose the wrong order."], "caution": "Some of these results are doubtful; see the notes after them.", "structure": {"cell": {"a": 5.493}, "sites": [["Fe", "2a", 0, 0, 0], ["Fe", "8c", 0.25, 0.25, 0.25], ["Si", "6b", 0, 0.5, 0.5]], "relaxed_in": "r²SCAN", "starting_structure": "a calculated one from the Alexandria database"}, "values": {"magnetic_order": "ferromagnetic", "kind_of_order_is_decided_in_this_method": true, "net_moment_μB_per_formula_unit": 4.0, "magnetisation_T": 0.56, "site_moments_μB": {"Fe1": 2.76, "Fe2": 0.4, "Si": -0.04}, "spin_polarisation_at_fermi_level_percent": 100, "whole_band_gap_of_the_insulating_spin_eV": 0.74, "list_of_orders": [{"order": "parallel spins", "energy_meV_per_magnetic_atom": 0}, {"order": "spins opposed in half of the Fe1–Fe1 pairs at 4.76 Å", "energy_meV_per_magnetic_atom": 30}, {"order": "spins opposed in all of the Fe1–Fe1 pairs at 4.76 Å", "energy_meV_per_magnetic_atom": 92}, {"order": "no moments", "energy_meV_per_magnetic_atom": 1506}]}, "measured": ["Measured on Fe5Si3 (P63/mcm): saturation magnetisation 0.75 T.", "Measured on Fe5Si3 (D8_8 (Mn5Si3 type), P63/mcm): saturation moment per atom 0.606 μB (0 K)."], "ground_state": {"method": "r²SCAN", "program": "dft", "energy_above_hull_meV_per_atom": 44}, "notes_on_the_results": {"notes": ["By their coarse meshes of k-points, the list's energies can be several meV off.", "Another structure of this formula, a measured one (COD 9009219) in space group P6_3/mcm, lies 37 meV per atom below the crystal.", "No state is clearly lower than this one, of those found from 15 collinear starts. The list's distances and energies, per magnetic atom, are from rougher runs with fewer k-points, on the structure relaxed from parallel spins. With the two compared states relaxed and with the full k-points, the best other state lies 24 meV per magnetic atom higher. The atoms that count as magnetic here are 1/5 of the Fe.", "It is a half-metal, with its gap in the minority spin."]}}